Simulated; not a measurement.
{"material": "amorphous Ga₀.₆Dy₀.₄O₁.₅ on GaN", "family": "amorphous insulators on GaN and silicon carbide", "design": {"channel": "GaN", "host": "Ga", "guest": "Dy", "share": 0.4, "nitrogen": 0}, "what": "band alignment of amorphous Ga₀.₆Dy₀.₄O₁.₅ on GaN(0001)", "method": "The line-up is the mean of 10 stacks in r²SCAN, and the insulator's edges are the median of 6 vibrating cells in dielectric-dependent PBE0. All were quenched with the learned potential PET-MAD. The channel's edges are HSE06's, with spin–orbit coupling. The code is our DFT code, but for the channel's lattice and spin–orbit shift and the permittivity, which are VASP's. The interfaces are abrupt, with no interlayer. A stack has a gap if r²SCAN gives it over 0.3 eV at its one k-point. The others are averaged in, and the barriers are unsound if they are the majority. The optical permittivity is from r²SCAN in VASP.", "check_against_measurements": {"summary": "Barriers for holes were compared with 18 photoemission values from three groups, mostly of simple oxides on GaN. A change of insulator within one group's values was 0.63 eV off, against 1.03 eV for predicting no change, but among the metal oxides alone it was hardly better than predicting no change. Barriers for electrons failed the same check (1.6 eV off, no better than no change), and oxynitrides, the interface's own dipole and the other properties are unchecked.", "properties": {"barrier for holes": {"bar": "missed, with an error in a change of 0.63 eV, where 0.5 was allowed and predicting no change gives 1.03", "least_change_taken_as_resolved": "0.65 eV"}}, "failed": {"barrier for electrons": "an error in a change of 1.63 eV, against a bar of 0.50 and 1.60 for predicting no change"}}, "known_limit": "Against 12 measured cases on GaN and SiC, ten of this method's conduction edges were within about 0.8 eV, as often high as low. MgO's was about 3 eV too low, and that of an oxide of Al and Ti 1.5 eV too high. So a change in the barrier for electrons between insulators was no better than predicting none. Where our DFT code holds a lanthanide's 4f shell in the core, it uses pslibrary's PAW files with an added f projector. That projector was set by agreement with VASP, so a repeat in VASP isn't wholly independent.", "caveats": ["The learned potential treated Dy as Y. DFT has Dy with its 4f shell in the core, so the edges leave out any 4f levels.", "By our own rule, a cell is partly crystallised if its cations' strongest Bragg peak is over half a perfect crystal's. Glassy ones have 0.15 to 0.4 of it, and some lie between.", "The hybrid's gaps of these glasses can miss those of real films by about 2 eV either way. Silica's is 9.9 eV against a measured 8.9 (Afanas'ev and Stesmans, 2000), and MgO's barriers on GaN are 2.3 eV for holes and 0.1 for electrons, against a measured 1.2 and 2.8 (Supardan and colleagues, 2019)."], "against_photoemission": "This very pair wasn't compared. In the check's Ga₂O₃ on GaN, the insulator's conduction edge over the channel's valence edge is 0.38 eV below one group's measured value, and the barrier for holes is within 0.1 eV of one group's measured value. This design may miss by another amount.", "percent_of_stacks_with_a_gap": 100.0, "channel_gap_ev": 3.154, "values": {"electron_barrier_ev": 0.661, "hole_barrier_ev": 1.396, "insulator_gap_ev": 5.212, "density_g_cm3": 6.424, "optical_permittivity": 3.509}, "standard_errors_of_sampling": {"electron_barrier_ev": 0.111, "hole_barrier_ev": 0.124, "insulator_gap_ev": 0.099, "density_g_cm3": 0.079, "optical_permittivity": 0.04}, "partly_crystallised_but_counted_with_the_rest": {"stacks": "0 of 10", "cells_of_the_glass": "0 of 6"}, "definitions": "The barrier for holes is the channel's valence edge less the insulator's, and that for electrons is the insulator's conduction edge less the channel's. By our own rule, the glass's valence edge passes over one filled level for every 20 anions, which in oxides usually puts it 0.2 to 0.7 eV under the highest, and with nitrogen can put it further. Its conduction edge passes over up to as many empty levels that are spread over fewer than ten atoms.", "run_times": ["r²SCAN and HSE06 on the channel's crystal in our DFT code (4 atoms): 11 s on 16 vCPUs (Intel Xeon).", "melt, quench and vibrations of the glass with PET-MAD, 6 runs (110 atoms): 1,735 to 2,980 s each on 4 vCPUs (AMD EPYC).", "r²SCAN relaxation of the glass in our DFT code, 6 runs (110 atoms): 299 to 1,157 s each on 16 vCPUs (Intel Xeon).", "levels of the glass in our DFT code, once with HSE06 and twice with dielectric-dependent PBE0, 6 runs (110 atoms): 525 to 899 s each on 16 vCPUs (Intel Xeon).", "melt and quench of the insulator on the channel with PET-MAD, 10 runs (297 atoms): 724 to 2,977 s each on 16 vCPUs (AMD EPYC, Intel Xeon).", "r²SCAN relaxation of the stack in our DFT code, 10 runs (387 atoms): 393 to 1,155 s each on 16 vCPUs (Intel Xeon)."]}